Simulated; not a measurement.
{"formula": "La2WO6", "space_group": "P2_12_12_1", "property": "spin–orbit splittings at the band edges", "method": {"name": "r²SCAN with spin–orbit coupling", "program": "dft", "known_error": "In our tests on 11 semiconductors with no atom heavier than tellurium, r²SCAN's split-off energies were typically 5% under the measured ones (in Carrier and Wei, arXiv:cond-mat/0403409), while its gaps are usually too narrow, and its spin splittings have had only one test against measurement (Sakano et al., arXiv:1205.3005)."}, "notes": ["The bands, and so the gap, were made self-consistent with spin–orbit coupling, with no atom moved.", "Coordinates of k are in the reciprocal axes of the conventional cell.", "The remaining notes are on the crystal's structure and ground state.", "A crystal with this formula and space group has been made, but this one began from another, predicted structure, and needn't have the same arrangement of atoms.", "In a wide-gap oxide of Ti, V, Nb, Ta, Mo or W, the gap in r²SCAN is typically 0 to 15% below the measured edge of absorption, by our tests."], "structure": {"cell": {"a": 5.473, "b": 9.418, "c": 10.378}, "sites": [["La", "4a", 0.0276, 0.1051, 0.4583], ["La", "4a", 0.0241, 0.2202, 0.8657], ["W", "4a", 0.0413, 0.4963, 0.3555], ["O", "4a", 0.0647, 0.8527, 0.0211], ["O", "4a", 0.1727, 0.9513, 0.2771], ["O", "4a", 0.1803, 0.6343, 0.2455], ["O", "4a", 0.2041, 0.6359, 0.8245], ["O", "4a", 0.2151, 0.1099, 0.0606], ["O", "4a", 0.2526, 0.5884, 0.4897]], "relaxed_in": "r²SCAN", "starting_structure": "a calculated one from the Alexandria database"}, "values": {"r²SCAN_gap_without_the_coupling_eV": 3.77, "r²SCAN_gap_with_the_coupling_eV": 3.69, "valence_top_at": "near k = (0, 0.42, 0.42)", "conduction_bottom_at": "near k = (0.12, 0.08, 0)", "valence_spin_splitting_meV": 4, "conduction_spin_splitting_meV": 89, "conduction_spin_splitting_coefficient_α_eV_Å": 0.38}, "ground_state": {"method": "r²SCAN", "program": "dft", "energy_above_hull_meV_per_atom": 0, "magnetic_order": "none"}, "notes_on_the_results": {"notes": ["Without the coupling, neither edge is a threefold level that lies clear of the other bands, so no split-off energy is given.", "Spins at the valence edge: the band's two branches lie 3.6 meV apart. The edge lies 0.075 Å⁻¹ from the zone-boundary point k = (0, 0.5, 0.5), where time reversal makes them meet, and 3.2 meV higher than the band there. At that point the level is fourfold, or nearly, so no one linear coefficient describes it.", "Spins at the conduction edge: the next level's spin isn't opposed to the edge's. The edge and the nearest level with an opposed spin lie 89 meV apart. The edge lies 0.154 Å⁻¹ from Γ, where time reversal makes them meet, and 28 meV lower than the band there. Near Γ they part by 2αk, with a linear coefficient α of 0.38 eV Å along [1 0 0] and 0.09 across it. The spins keep mostly to one axis, along [1 0 0]. Their component along it makes up 94% of their squared length, with each direction of k weighted by its splitting squared. Rashba's pattern makes up 0% of the spins' squared length, with the same weights."]}, "run_times": {"this_property": ["r²SCAN+SOC single point with band energies (36 atoms, 24 k-points, with a search for the band edges over many further k-points): 5.2 min on 16 vCPUs (AMD EPYC)."]}}